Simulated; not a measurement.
{"formula": "Fe3GaN", "space_group": "R-3m", "property": "plasma frequency and Fermi velocity", "method": {"name": "r²SCAN", "program": "The DFT code and BoltzTraP2 26.3.1", "known_error": "In our tests on 28 metals, its plasma frequencies missed the measured ones by 13% in the median and were mostly too high, most of all in the magnets Fe and FeSn, at 1.7 and 2.6 times the measured."}, "notes": ["BoltzTraP2 interpolated the bands from 4237 irreducible k-points. The sums over the Fermi surface are at 300 K, without spin–orbit coupling. The plasma frequency is Drude's, unscreened. All electrons are taken to have one mean free path λ, which isn't calculated. Correlations that make electrons heavier are left out.", "These are the figures of the magnetic order that is given, and can change much with that order.", "The remaining notes are on the crystal's structure and ground state.", "r²SCAN can give a metal moments that are too large, or that the real one lacks, and can choose the wrong order.", "r²SCAN puts the magnetic metals Cr, Fe and Co too low in energy beside many of their compounds, so this crystal's energy above the hull may be too high."], "caution": "Some of these results are doubtful; see the notes after them.", "structure": {"cell": {"a": 5.311, "c": 6.841}, "sites": [["Fe", "9d", 0.5, 0, 0.5], ["Ga", "3b", 0, 0, 0.5], ["N", "3a", 0, 0, 0]], "relaxed_in": "r²SCAN", "starting_structure": "a calculated one from the Materials Project"}, "values": {"plasma_frequency_eV": 1.44, "rms_fermi_velocity_1e5_m_per_s": 2.38, "resistivity_times_mean_free_path_1e-16_ohm_m2": 60.9, "lowest_plasma_frequency_eV": 0.77, "highest_plasma_frequency_eV": 1.67, "resistivity_times_mean_free_path_along_best_axis_1e-16_ohm_m2": 46.1, "resistivity_times_mean_free_path_along_worst_axis_1e-16_ohm_m2": 171}, "ground_state": {"method": "r²SCAN", "program": "dft", "energy_above_hull_meV_per_atom": 175, "magnetic_order": "antiferromagnetic"}, "notes_on_the_results": {"notes": ["The plasma frequency is 1.67 eV in the ab plane and 0.77 along c, with a root mean square of 1.44. On their own k-mesh, these sums have 0.15 states per eV and atom at the Fermi level.", "The resistivity times λ is 46.1 × 10⁻¹⁶ Ω m² in the ab plane and 171 along c, with a harmonic mean of 60.9.", "In this method it has few carriers, whose number rests on a slight overlap of the bands, so these figures are only rough.", "The remaining notes are on the crystal's structure and ground state.", "The crystal's relaxation began in space group Pm-3m with 5 atoms in the primitive cell, and didn't keep that symmetry.", "Against the structure on which the magnetic orders were first compared, the lowest one's relaxation strains the crystal by up to 4.2%.", "The ground state's bands, in r²SCAN, touch or overlap only slightly, and that functional can close a real gap."]}, "run_times": {"this_property": ["r²SCAN single point with band energies, 15 runs (10 atoms, 9×9×9 k-mesh, spin-polarised): from 10 s (bands at 85 k-points) to 27 s (bands at 706 k-points) on 16 vCPUs (AMD EPYC), summing to 5.2 min.", "BoltzTraP2, band interpolation and Boltzmann transport, 4 runs (10 atoms, 10 bands): from 4 s (85 irreducible k-points) to 15 s (1,469 irreducible k-points) on 4 vCPUs (AMD EPYC), summing to 31 s.", "BoltzTraP2, band interpolation and Boltzmann transport (10 atoms, 10 bands, 4,237 irreducible k-points): 64 s on 32 vCPUs (Intel Xeon).", "Together these used 2.0 vCPU-hours."]}}